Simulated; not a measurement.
{"formula": "Li2In2GeSe6", "space_group": "Cc", "property": "relaxed structure and ground state", "method": {"name": "rev-vdW-DF2", "program": "VASP 6.6.1", "in_general": "The crystal is relaxed with density functional theory in VASP, a plane-wave PAW code, using rev-vdW-DF2, a nonlocal van der Waals functional, with spin. DFT starts from a learned potential's guess (PET-MAD or PET-OMat) where that lies near the starting structure, and from the starting structure too where the guess goes far. A few collinear magnetic orders are tried wherever a moment survives, and the relaxation keeps the starting symmetry unless such an order lowers it. All this is at 0 K, for perfectly ordered crystals, without zero-point energy, spin–orbit coupling or a Hubbard U. VASP gives the energies, forces and stresses, and our own optimiser moves the atoms and the cell, with the stress corrected for the finite cutoff."}, "values": {"volume_Å3_per_atom": 26.01, "density_g_per_cm3": 4.59, "formation_energy_eV_per_atom": -0.677, "band_gap_eV": 1.1, "least_direct_gap_eV": 1.1, "magnetic_order": "none"}, "structure": {"cell": {"a": 12.797, "b": 7.466, "c": 12.763, "beta": 110.22}, "sites": [["Li", "4a", 0, 0.1018, 0], ["Li", "4a", 0.2128, 0.2988, 0.6701], ["In", "4a", 0.0256, 0.4035, 0.3162], ["In", "4a", 0.3458, 0.0711, 0.0118], ["Ge", "4a", 0.2769, 0.2332, 0.2532], ["Se", "4a", 0.0205, 0.2527, 0.5007], ["Se", "4a", 0.1953, 0.2668, 0.0581], ["Se", "4a", 0.2021, 0.975, 0.3061], ["Se", "4a", 0.2341, 0.4866, 0.3423], ["Se", "4a", 0.3972, 0.2334, 0.624], ["Se", "4a", 0.4722, 0.2493, 0.3032]], "relaxed_in": "rev-vdW-DF2", "starting_structure": "a measured one from the Crystallography Open Database", "before_relaxation": {"space_group": "Cc", "cell": {"a": 12.723, "b": 7.453, "c": 12.67, "beta": 109.83}, "sites": [["Li", "4a", 0, 0.099, 0], ["Li", "4a", 0.2073, 0.306, 0.6514], ["In", "4a", 0.0189, 0.4084, 0.3067], ["In", "4a", 0.3421, 0.0711, 0.0029], ["Ge", "4a", 0.2721, 0.2323, 0.2472], ["Se", "4a", 0.0131, 0.2558, 0.4877], ["Se", "4a", 0.1963, 0.264, 0.0536], ["Se", "4a", 0.1995, 0.9772, 0.3009], ["Se", "4a", 0.2247, 0.4853, 0.3295], ["Se", "4a", 0.3947, 0.2253, 0.6164], ["Se", "4a", 0.4654, 0.248, 0.299]]}}, "measured": ["Measured at an unlisted temperature: a = 12.723 Å, b = 7.453 Å, c = 12.670 Å and β = 109.83° (Yin et al., Inorganic Chemistry, 2012; COD 4329226). The relaxed volume is 1.2% larger. In the measured cell, the relaxed fractional coordinates put every atom within 0.14 Å of its measured place."], "notes_on_the_results": {"notes": ["Relaxed Li₂In₂GeSe₆: space group Cc, 22 atoms in the primitive cell, 26.01 Å³ per atom, 4.59 g/cm³", "Neighbours: Li1 has 5 Se (4 at 2.65 to 2.68 and 1 at 3.37 Å) [distorted LiSe₅ trigonal bipyramid; 1 more Se at 3.98 Å]. Li2 has 4 Se at 2.66 to 2.72 Å [LiSe₄, with angles of 86 to 123°]. In1 and In2 have 4 Se at 2.63 to 2.66 Å [InSe₄, with angles of 89 to 119°]. Ge has 4 Se (1 at 2.35, 2 at 2.36 and 1 at 2.37 Å) [GeSe₄ tetrahedron, angles 103 to 118°]. Se1 and Se5 have 2 In at 2.63 to 2.65 Å and 2 Li at 2.66 to 2.68 Å. Se2, Se3 and Se6 have 1 Ge at 2.35 to 2.36 Å, 1 In at 2.64 to 2.66 Å and 1 Li at 2.65 to 2.72 Å. Se4 has 1 Ge at 2.37 Å, 1 In at 2.65 Å and 2 Li at 2.66 and 3.37 Å. The shortest Li–Ge distance is 3.66 Å, In–Ge 3.69 Å and In–In 3.94 Å.", "DFT ends in this structure both from the starting structure and from a learned potential's guess.", "Formation energy: −0.677 eV per atom, from bcc Li (space group Im-3m), tetragonal In (space group I4/mmm), Ge (space group Fd-3m) and trigonal Se (space group P3_121).", "Magnetism: no moments survive from a start with parallel spins.", "Band gap (rev-vdW-DF2): 1.10 eV, direct, at Γ."]}, "run_times": {"this_calculation": ["The learned potential PET-MAD, first guess at the structure, which DFT may not use (22 atoms): 12 s on 4 vCPUs (AMD EPYC).", "VASP, rev-vdW-DF2 single point, 3 runs (22 atoms): from 2.9 min (32 k-points) to 3.0 min (15 k-points, spin-polarised, light settings) on 32 vCPUs (AMD EPYC), summing to 8.8 min.", "The learned potential PET-OMat, finite-difference Hessian to precondition DFT's relaxation, 2 runs (22 atoms): 15 to 16 s each on 4 vCPUs (AMD EPYC).", "VASP, rev-vdW-DF2 relaxation, 2 runs (22 atoms): 4.0 min (9 k-points, 5 steps) and 4.6 min (15 k-points, 4 steps) on 32 vCPUs (AMD EPYC).", "VASP, rev-vdW-DF2 single point with band energies (22 atoms, 18 k-points, bands at 74 k-points): 7.6 min on 32 vCPUs (AMD EPYC).", "Together these used 13 vCPU-hours."]}}